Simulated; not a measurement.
{"formula": "AuSe", "space_group": "C2/m", "property": "relaxed structure and ground state", "method": {"name": "revPBE", "program": "dft", "in_general": "The crystal is relaxed with density functional theory in a plane-wave PAW code, using revPBE, a GGA functional, with spin. DFT starts from a learned potential's guess (PET-MAD or PET-OMat) where that lies near the starting structure, and from the starting structure too where the guess goes far. A few collinear magnetic orders are tried wherever a moment survives, and the relaxation keeps the starting symmetry unless such an order lowers it. All this is at 0 K, for perfectly ordered crystals, without zero-point energy, spin–orbit coupling, a Hubbard U or long-range dispersion forces.", "caveats": ["Another known form has the same space group, so a measurement may be of that."]}, "caution": "Some of these results are doubtful; see the notes after them.", "structure": {"cell": {"a": 15.246, "b": 3.764, "c": 6.495, "beta": 94.25}, "sites": [["Au", "2a", 0, 0, 0], ["Au", "2d", 0, 0.5, 0.5], ["Se", "4i", 0.0816, 0, 0.6909]], "relaxed_in": "revPBE", "starting_structure": "a measured one from the Crystallography Open Database", "before_relaxation": {"space_group": "C2/m", "cell": {"a": 8.355, "b": 3.663, "c": 6.262, "beta": 106.03}, "sites": [["Au", "2a", 0, 0, 0], ["Au", "2d", 0, 0.5, 0.5], ["Se", "4i", 0.162, 0, 0.732]]}}, "values": {"volume_Å3_per_atom": 46.46, "density_g_per_cm3": 4.93, "formation_energy_eV_per_atom": -0.161, "band_gap_eV": 1.12, "least_direct_gap_eV": 1.51, "magnetic_order": "none"}, "measured": ["The calculation began from the structure of COD 1510294 (Rabenau and Schulz, Journal of the Less Common Metals, 1976, doi:10.1016/0022-5088(76)90235-6)."], "notes_on_the_results": {"notes": ["Relaxed AuSe: space group C2/m, 4 atoms in the primitive cell, 46.46 Å³ per atom, 4.93 g/cm³", "Neighbours: Au1 has 2 Se at 2.44 Å (180° apart). Au2 has 4 Se at 2.53 Å [AuSe₄ square, angles 84 to 96°]. Se has 3 Au (1 at 2.44 and 2 at 2.53 Å). The shortest Au–Au distance is 3.75 Å.", "The strongest bonds, judged by their lengths, form layers, and the shortest contact between those is Se–Se at 6.16 Å.", "DFT ends in this structure from a learned potential's guess, which lay near the starting structure.", "Formation energy: −0.161 eV per atom, from fcc Au (space group Fm-3m) and trigonal Se (space group P3_121).", "Magnetism: no moments survive from a start with parallel spins.", "Band gap (revPBE): 1.12 eV, indirect, from the zone-boundary point k = (1, 0, −0.5) to a point near k = (0.99, 0.27, −0.02). The least direct gap is 1.51 eV, at a point near k = (0.76, 0.17, 0.37). Here k is in the reciprocal axes of the conventional cell."], "on_the_method": {"caveats": ["Its layers, chains or molecules are all but unbound in this functional, so its volume probably depends on where the relaxation stopped."]}}, "run_times": {"this_calculation": ["revPBE single point (4 atoms, 98 k-points, spin-polarised): 4 s on 4 vCPUs (AMD EPYC).", "revPBE relaxation, unconverged (4 atoms, 400 k-points, 30 steps): 71 s on 4 vCPUs (AMD EPYC).", "revPBE relaxation, 2 runs (4 atoms, 200 k-points, 2 steps): 9 to 10 s each on 4 vCPUs (AMD EPYC).", "revPBE single point with band energies, 3 runs (4 atoms, 48 k-points): from 7 s (bands at 30 k-points) to 9 s (bands at 104 k-points) on 4 vCPUs (AMD EPYC), summing to 24 s.", "Together these used 7.9 vCPU-minutes."]}}